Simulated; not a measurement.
{"material": "amorphous SiO₂/largely crystalline HfO₂ with an oxide layer of 50% B and 50% Ba, at 10.9×10¹⁴ cations/cm²", "family": "thinner and thicker dipole layers between amorphous silica and largely crystalline hafnia", "design": {"dopant": "B", "codopant": "Ba", "share": 50, "cations": 12}, "added_cations_1e14_per_cm2": {"B": 5.44, "Ba": 5.44}, "method": "Learned potentials made this structure. NEP89 quenched the two films, and PET-MAD relaxed them, and then, with every mass set to 25 u, melted the middle of the stack at 5000 K, held it at 3200 K for 4.5 ps, cooled it to 1400 K in 9 ps and then to 100 K, and relaxed it. r²SCAN at 500 eV (PAW, Γ point, dipole correction) then relaxed it for up to 12 steps, towards 0.12 eV/Å. Atoms tagged 0 stayed where the potentials put them, and those tagged 2 moved as one body. The undoped stacks' and crystalline oxides' values were calculated beforehand in the DFT code, with the same PAW files. A threshold shift is the vacuum step of a blank, which is the same stack with a layer of HfO₂, less this stack's. The blank's layer has as many cations as this one. What HSE06 adds to the blank is taken from a blank with eight. No cell was tested for whether bonds still join the silica to the hafnia.", "check_against_measurements": "At this dose the method failed its check. With La, Al and Y, mean shifts from the blank were 0.37 V off, where predicting no shift gives 0.29, though the three came out in the measured order. From the stack with no layer, which wasn't the check's zero, they were 0.20 V off. The measured values were interpolated or scaled from other doses, and the other elements and quantities are unchecked at this one. No measured shift was compared for B. No measured shift was compared for Ba.", "limits": "There is no silicon channel, gate metal or fixed charge, and the layer was put at the interface by hand. The potentials have no explicit long-range electrostatics. PET-MAD's energies favour large dipoles more than r²SCAN's do, so it probably exaggerates differences between layers. The slab's free faces can set its gap. The melt's height is fixed by an assumed volume for each oxide, which the added thickness mostly repeats.", "note": "This is one small glass. Its step scatters from glass to glass by 0.6 to 1.2 V, depending on the layer, so only the mean of many is a prediction. A state's shares are as the DFT code divides it among the atoms, and another division would give other shares.", "zero_of_the_shifts": "The blank only adds HfO₂ to HfO₂, which should shift nothing, yet its vacuum step lies 0.41 ± 0.05 V from that of the stack with no layer, for an unknown cause. So the zero of these shifts is unsure by about that much, and those from the blank were mostly more negative than the measured ones.", "threshold_shift_of_all_cells_V": {"mean": -1.171, "standard_error": 0.091, "cells": 126, "mean_from_the_stack_with_no_layer": -0.758}, "r2SCAN": {"vacuum_step_hafnia_less_silica_eV": 0.109, "slab_gap_eV": 3.913, "highest_filled_state_shares": {"O": 0.95, "Si": 0.0, "Hf": 0.05, "B": 0.0, "Ba": 0.0}, "lowest_empty_state_shares": {"O": 0.55, "Si": 0.02, "Hf": 0.32, "B": 0.02, "Ba": 0.09}, "threshold_shift_V": -2.133, "largest_force_left_eV_per_angstrom": 0.117, "dopants": {"B": {"effective_coordination_number": 2.94, "oxygen_bond_angstrom": 1.366, "share_of_its_oxygens_on_Si": 0.31, "share_of_its_oxygens_on_Hf": 0.44}, "Ba": {"effective_coordination_number": 5.85, "oxygen_bond_angstrom": 2.716, "share_of_its_oxygens_on_Si": 0.53, "share_of_its_oxygens_on_Hf": 0.45}}, "Si_O_Si_bridges": 45, "oxygens_on_one_Si": 9, "O_O_bonds": 0}, "structure_from_the_learned_potentials": {"cell_angstrom": [10.5, 10.5, 31.0], "elements": "O Si Si Si O O O Si O O O O O O O Si O O Si Si O O Si O O Si O O Si O Si O Si O Si O O O Si O O O O O Si Si O O O Si O O O O Si O O Si O O O O O Si O Si O Si Si Si O O O O O Hf O Hf O O Hf Hf Hf Hf Hf O O O Hf O O O O Hf O Hf O O O O O O O O O O O O O Hf O Hf Hf O Hf Hf O O O O Hf Hf O O O Hf O O Hf O Hf Hf Hf O O O Hf O O O O Hf O O O O B B Ba O Ba O B O O B Ba Ba O O Ba O O Ba O O B O O B O", "tags": "111010100110101011000100100011101000011111101111011010101000010100111010111121111111212121222221221212221222122122211111211122211122221122122121111111111111111111111111111", "positions_angstrom": [[0.589, 8.305, 15.125], [5.984, 9.859, 10.402], [2.137, 8.151, 11.62], [6.634, 8.382, 7.694], [7.496, 3.738, 11.393], [3.826, 2.789, 9.009], [5.769, 2.374, 10.758], [9.465, 2.589, 8.462], [0.504, 2.255, 7.998], [7.029, 7.716, 13.525], [1.019, 8.266, 10.455], [0.215, 10.23, 7.956], [2.956, 0.887, 13.913], [9.564, 5.928, 6.274], [4.712, 0.2, 9.862], [0.152, 10.073, 6.32], [0.627, 3.304, 11.652], [5.676, 8.676, 11.476], [8.408, 1.641, 6.025], [4.251, 2.934, 7.469], [5.741, 6.997, 7.696], [3.259, 1.695, 11.422], [5.97, 5.375, 7.617], [7.142, 5.053, 6.553], [6.771, 6.231, 11.264], [5.689, 0.572, 6.287], [8.088, 7.968, 7.151], [10.138, 7.206, 8.585], [10.393, 1.896, 11.342], [0.187, 5.387, 13.204], [6.393, 4.732, 10.689], [8.391, 1.663, 7.66], [3.818, 5.805, 11.808], [6.766, 9.087, 9.136], [2.854, 0.858, 6.333], [1.548, 0.157, 5.661], [4.211, 0.313, 5.617], [0.927, 0.914, 10.168], [10.405, 7.031, 10.179], [5.591, 9.827, 16.413], [4.765, 4.762, 11.039], [7.068, 0.371, 11.079], [2.564, 4.916, 12.343], [4.683, 4.481, 7.17], [0.425, 6.91, 14.073], [2.43, 0.661, 12.36], [6.99, 3.386, 15.542], [9.363, 2.258, 10.001], [3.076, 2.492, 6.408], [7.243, 2.06, 11.677], [0.673, 5.644, 10.528], [6.43, 4.784, 9.053], [9.111, 7.454, 10.935], [9.149, 4.119, 8.065], [6.112, 7.309, 12.243], [2.651, 0.53, 7.943], [2.733, 9.624, 11.95], [9.586, 7.378, 7.052], [9.504, 0.503, 5.626], [8.792, 3.213, 5.626], [6.974, 1.133, 5.436], [0.842, 5.991, 15.422], [6.045, 9.573, 6.781], [4.378, 1.796, 10.23], [5.433, 1.809, 7.324], [8.686, 4.574, 6.572], [0.831, 0.963, 12.519], [6.448, 2.078, 14.792], [0.94, 4.848, 11.906], [1.196, 0.878, 8.577], [8.941, 1.574, 12.153], [10.424, 8.464, 6.154], [8.443, 2.827, 21.834], [0.063, 9.315, 17.512], [8.248, 0.79, 18.296], [8.177, 6.425, 19.367], [10.111, 1.219, 23.748], [3.071, 3.362, 21.343], [5.1, 7.556, 21.968], [7.096, 5.613, 20.75], [5.145, 1.093, 20.145], [10.296, 3.728, 21.467], [10.057, 8.665, 21.386], [6.417, 8.823, 21.31], [6.611, 4.998, 25.137], [1.577, 4.491, 20.411], [4.862, 8.95, 25.501], [1.254, 3.062, 17.398], [4.863, 7.582, 24.031], [9.502, 3.465, 17.197], [3.107, 3.747, 23.551], [6.611, 6.465, 23.742], [10.114, 3.747, 23.554], [10.111, 4.996, 25.14], [3.109, 1.218, 23.746], [8.389, 1.546, 20.114], [4.858, 3.7, 25.502], [1.364, 8.946, 25.503], [7.22, 8.288, 19.366], [10.11, 6.466, 23.747], [4.738, 9.714, 20.488], [1.363, 3.7, 25.514], [1.36, 0.889, 25.564], [8.361, 0.893, 25.562], [3.307, 1.982, 19.972], [8.357, 6.144, 25.56], [6.618, 3.745, 23.554], [4.862, 0.891, 25.556], [4.917, 2.327, 21.913], [4.862, 2.332, 24.03], [6.618, 8.995, 23.548], [8.789, 9.422, 18.436], [1.36, 7.581, 24.028], [1.36, 6.143, 25.561], [8.362, 7.583, 24.029], [0.705, 7.48, 16.915], [6.627, 2.669, 19.861], [1.785, 5.826, 18.045], [9.606, 5.145, 20.151], [1.208, 7.746, 21.85], [10.111, 10.243, 25.134], [0.353, 4.515, 18.641], [10.161, 2.641, 19.738], [4.487, 4.743, 21.021], [3.113, 6.467, 23.746], [6.613, 10.246, 25.133], [10.113, 8.996, 23.547], [7.026, 0.295, 20.964], [6.31, 3.98, 21.403], [8.306, 7.904, 21.893], [1.36, 2.334, 24.037], [8.363, 2.336, 24.035], [3.11, 10.243, 25.133], [8.366, 3.701, 25.512], [1.297, 2.476, 21.986], [9.762, 7.82, 19.554], [3.11, 4.995, 25.138], [6.615, 1.217, 23.743], [7.222, 0.752, 15.435], [4.863, 6.143, 25.564], [8.364, 8.95, 25.504], [8.147, 4.781, 16.449], [3.11, 8.995, 23.546], [2.812, 7.605, 17.101], [7.868, 9.21, 16.511], [9.661, 6.029, 17.596], [8.149, 7.051, 14.055], [3.78, 0.992, 14.98], [9.198, 9.753, 10.163], [3.491, 0.341, 16.159], [5.465, 7.139, 16.0], [1.52, 7.509, 12.958], [0.099, 2.787, 16.642], [4.815, 1.909, 15.014], [0.152, 2.122, 15.512], [6.934, 10.126, 16.182], [3.22, 7.05, 20.53], [9.757, 10.449, 14.532], [4.78, 0.754, 18.14], [7.892, 6.112, 15.012], [2.262, 3.865, 14.933], [3.243, 7.103, 11.015], [9.364, 7.462, 13.712], [1.565, 0.78, 18.666], [3.693, 5.4, 16.584], [4.785, 6.562, 12.943], [4.636, 0.186, 16.975], [6.656, 1.989, 13.215], [7.064, 5.65, 17.784], [2.86, 6.212, 17.219], [9.744, 10.349, 20.278]]}, "structure_after_r2SCAN": {"cell_angstrom": [10.5, 10.5, 31.0], "elements": "O Si Si Si O O O Si O O O O O O O Si O O Si Si O O Si O O Si O O Si O Si O Si O Si O O O Si O O O O O Si Si O O O Si O O O O Si O O Si O O O O O Si O Si O Si Si Si O O O O O Hf O Hf O O Hf Hf Hf Hf Hf O O O Hf O O O O Hf O Hf O O O O O O O O O O O O O Hf O Hf Hf O Hf Hf O O O O Hf Hf O O O Hf O O Hf O Hf Hf Hf O O O Hf O O O O Hf O O O O B B Ba O Ba O B O O B Ba Ba O O Ba O O Ba O O B O O B O", "tags": "111010100110101011000100100011101000011111101111011010101000010100111010111121111111212121222221221212221222122122211111211122211122221122122121111111111111111111111111111", "positions_angstrom": [[0.658, 8.344, 15.102], [5.988, 9.876, 10.387], [2.183, 8.168, 11.582], [6.634, 8.382, 7.694], [7.504, 3.754, 11.388], [3.826, 2.789, 9.009], [5.792, 2.381, 10.712], [9.465, 2.589, 8.462], [0.504, 2.255, 7.998], [7.057, 7.808, 13.457], [1.085, 8.252, 10.394], [0.215, 10.23, 7.956], [2.95, 0.928, 13.835], [9.564, 5.928, 6.274], [4.72, 0.213, 9.838], [0.152, 10.073, 6.32], [0.62, 3.317, 11.683], [5.654, 8.704, 11.46], [8.408, 1.641, 6.025], [4.251, 2.934, 7.469], [5.741, 6.997, 7.696], [3.25, 1.716, 11.376], [5.97, 5.375, 7.617], [7.142, 5.053, 6.553], [6.768, 6.27, 11.231], [5.689, 0.572, 6.287], [8.088, 7.968, 7.151], [10.138, 7.206, 8.585], [10.381, 1.913, 11.351], [0.165, 5.491, 13.122], [6.406, 4.749, 10.69], [8.391, 1.663, 7.66], [3.842, 5.811, 11.828], [6.766, 9.087, 9.136], [2.854, 0.858, 6.333], [1.548, 0.157, 5.661], [4.211, 0.313, 5.617], [0.922, 0.917, 10.16], [10.48, 7.004, 10.16], [5.528, 9.908, 16.436], [4.787, 4.755, 11.074], [7.086, 0.381, 11.046], [2.577, 4.939, 12.372], [4.683, 4.481, 7.17], [0.439, 6.968, 14.038], [2.414, 0.679, 12.306], [6.938, 3.428, 15.441], [9.367, 2.277, 10.002], [3.076, 2.492, 6.408], [7.247, 2.07, 11.66], [0.761, 5.618, 10.475], [6.43, 4.784, 9.053], [9.212, 7.406, 10.972], [9.149, 4.119, 8.065], [6.114, 7.344, 12.223], [2.651, 0.53, 7.943], [2.756, 9.651, 11.886], [9.586, 7.378, 7.052], [9.504, 0.503, 5.626], [8.792, 3.213, 5.626], [6.974, 1.133, 5.436], [0.803, 6.011, 15.376], [6.045, 9.573, 6.781], [4.391, 1.803, 10.216], [5.433, 1.809, 7.324], [8.686, 4.574, 6.572], [0.808, 0.948, 12.488], [6.406, 2.092, 14.741], [0.958, 4.864, 11.896], [1.196, 0.878, 8.577], [8.925, 1.59, 12.147], [10.424, 8.464, 6.154], [8.143, 2.769, 21.763], [-0.134, 9.282, 17.469], [7.94, 0.71, 18.226], [7.951, 6.377, 19.332], [9.792, 1.159, 23.686], [2.786, 3.295, 21.315], [4.821, 7.498, 21.899], [6.833, 5.523, 20.651], [4.86, 1.03, 20.113], [9.986, 3.678, 21.399], [9.761, 8.639, 21.349], [6.133, 8.76, 21.237], [6.292, 4.938, 25.074], [1.327, 4.437, 20.364], [4.544, 8.89, 25.439], [1.165, 3.06, 17.429], [4.544, 7.522, 23.969], [9.439, 3.474, 17.045], [2.788, 3.687, 23.489], [6.292, 6.406, 23.68], [9.796, 3.687, 23.492], [9.792, 4.936, 25.077], [2.79, 1.158, 23.683], [8.083, 1.499, 20.04], [4.54, 3.641, 25.439], [1.045, 8.886, 25.44], [6.972, 8.23, 19.257], [9.791, 6.406, 23.684], [4.468, 9.633, 20.37], [1.044, 3.64, 25.451], [1.042, 0.829, 25.501], [8.042, 0.833, 25.5], [3.012, 1.88, 19.978], [8.039, 6.084, 25.498], [6.299, 3.685, 23.491], [4.543, 0.831, 25.493], [4.631, 2.269, 21.865], [4.543, 2.272, 23.968], [6.3, 8.935, 23.486], [8.566, 9.362, 18.38], [1.042, 7.521, 23.966], [1.041, 6.083, 25.498], [8.043, 7.523, 23.966], [0.619, 7.488, 16.882], [6.326, 2.606, 19.806], [1.673, 5.814, 18.018], [9.402, 5.141, 20.088], [0.892, 7.703, 21.794], [9.792, 10.183, 25.072], [0.198, 4.528, 18.604], [9.843, 2.627, 19.65], [4.196, 4.679, 20.984], [2.794, 6.407, 23.684], [6.295, 10.187, 25.07], [9.794, 8.936, 23.485], [6.75, 0.231, 20.922], [6.014, 3.917, 21.346], [8.011, 7.832, 21.806], [1.042, 2.274, 23.975], [8.044, 2.276, 23.973], [2.792, 10.183, 25.07], [8.047, 3.641, 25.45], [0.977, 2.427, 21.913], [9.516, 7.798, 19.511], [2.791, 4.936, 25.075], [6.296, 1.158, 23.681], [7.175, 0.769, 15.381], [4.544, 6.083, 25.501], [8.046, 8.89, 25.442], [8.106, 4.82, 16.345], [2.792, 8.935, 23.484], [2.708, 7.647, 17.184], [7.756, 9.18, 16.403], [9.563, 6.038, 17.522], [8.151, 7.131, 14.014], [3.744, 1.011, 14.918], [9.223, 9.704, 10.22], [3.419, 0.346, 16.068], [5.428, 7.234, 16.058], [1.551, 7.56, 12.926], [0.079, 2.81, 16.58], [4.78, 1.929, 14.988], [0.222, 2.154, 15.447], [6.86, 10.164, 16.142], [2.92, 7.005, 20.507], [9.769, 10.461, 14.596], [4.586, 0.819, 18.102], [7.855, 6.169, 14.93], [2.327, 3.902, 15.015], [3.293, 7.104, 11.013], [9.377, 7.563, 13.727], [1.226, 0.77, 18.741], [3.652, 5.483, 16.629], [4.812, 6.576, 12.953], [4.52, 0.237, 16.94], [6.604, 1.987, 13.166], [6.964, 5.626, 17.674], [2.778, 6.254, 17.262], [9.463, 10.324, 20.215]]}, "run_times": ["melt and quench of 2 cells with the learned potential PET-MAD, 64 runs (171 atoms): 2,115 to 7,243 s each on 4 vCPUs (AMD EPYC, Intel Xeon).", "r²SCAN relaxation, 126 runs (171 atoms): 145 to 894 s each on 16 vCPUs (AMD EPYC, Intel Xeon).", "HSE06 single point, 4 runs (171 atoms): 556 to 896 s each on 16 vCPUs (AMD EPYC, Intel Xeon)."]}